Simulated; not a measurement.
{"formula": "Nb2O5", "space_group": "P1", "property": "point defect", "of": {"defect": "interstitial O"}, "method": {"name": "r²SCAN supercell at one k-point, searched from several starting structures in PBEsol, corrected for its size, and set against HSE06's band edges", "program": "VASP 6.6.1, with our DFT code for the band edges and the permittivity, and pydefect 0.10.1 for the correction"}, "notes": ["Charges from +2 to −2 were calculated, in a supercell of 168 atoms whose images lie 11.4 Å apart. There, at one mean-value k-point, away from Γ, VASP relaxed 20 defect structures with PBEsol, and then, with r²SCAN, the best at each charge that the defect held. A relaxation stops, often at its first step in the second functional, once it is predicted to gain under 4 meV more in the first or 8 meV in the second, and that gain is counted. One that runs out of steps may have up to 50 meV left. The size correction (after Kumagai and Oba) uses a static permittivity of 25 to 42 by axis.", "Each charge's spin was chosen at a k-point that splits degenerate levels, and in PBEsol unless another came close there, so a higher one may be the true one. Only its likeliest places were calculated, so a lower one may have been missed. Only the nearest neighbours are listed, so longer bonds may be left out.", "The remaining notes are on the crystal's structure and ground state.", "The gap in r²SCAN is typically 20 to 30% too narrow, by our tests."], "caution": "Some of these results are doubtful; see the notes after them.", "values": {"stable_charges": null, "transition_levels": null, "formation_energy_with_fermi_level_at_valence_band_top_eV": null, "formation_energy_with_fermi_level_in_mid_gap_eV": null}, "structure": {"cell": {"a": 3.809, "b": 14.487, "c": 15.202, "alpha": 104.89, "beta": 97.24, "gamma": 97.51}, "sites": [["Nb", "1a", 0, 0, 0], ["Nb", "1a", 0.008, 0.8072, 0.262], ["Nb", "1a", 0.0754, 0.6235, 0.5349], ["Nb", "1a", 0.1689, 0.0757, 0.2613], ["Nb", "1a", 0.2097, 0.8895, 0.5351], ["Nb", "1a", 0.3432, 0.1587, 0.5313], ["Nb", "1a", 0.423, 0.1159, 0.7341], ["Nb", "1a", 0.5553, 0.3851, 0.7303], ["Nb", "1a", 0.6019, 0.1988, 0.0042], ["Nb", "1a", 0.688, 0.651, 0.7304], ["Nb", "1a", 0.7101, 0.4674, 0.0036], ["Nb", "1a", 0.768, 0.2745, 0.2655], ["Nb", "1a", 0.8255, 0.9214, 0.733], ["Nb", "1a", 0.8357, 0.7285, -0.0005], ["Nb", "1a", 0.928, 0.5461, 0.266], ["Nb", "1a", 0.9405, 0.3532, 0.5325], ["O", "1a", 0.0117, 0.481, 0.5476], ["O", "1a", 0.0267, 0.3696, 0.6881], ["O", "1a", 0.0755, 0.1592, 0.9925], ["O", "1a", 0.0913, 0.0523, 0.1314], ["O", "1a", 0.1092, 0.9524, 0.2643], ["O", "1a", 0.1387, 0.871, 0.4155], ["O", "1a", 0.1511, 0.7612, 0.5462], ["O", "1a", 0.1703, 0.6519, 0.6942], ["O", "1a", 0.2131, 0.4517, 0.9858], ["O", "1a", 0.2555, 0.2392, 0.2746], ["O", "1a", 0.2619, 0.1178, 0.4089], ["O", "1a", 0.3082, 0.0476, 0.5731], ["O", "1a", 0.3274, 0.9517, 0.7067], ["O", "1a", 0.3563, 0.7397, 0.9881], ["O", "1a", 0.4061, 0.5345, 0.2771], ["O", "1a", 0.4386, 0.3228, 0.5587], ["O", "1a", 0.4579, 0.227, 0.6925], ["O", "1a", 0.5049, 0.1567, 0.8565], ["O", "1a", 0.5127, 0.0353, 0.9908], ["O", "1a", 0.5456, 0.8228, 0.2799], ["O", "1a", 0.5936, 0.6226, 0.571], ["O", "1a", 0.614, 0.5133, 0.7192], ["O", "1a", 0.6228, 0.4037, 0.85], ["O", "1a", 0.6622, 0.3221, 1.0011], ["O", "1a", 0.677, 0.2222, 0.134], ["O", "1a", 0.6936, 0.1153, 0.273], ["O", "1a", 0.7388, 0.905, 0.5773], ["O", "1a", 0.7534, 0.7935, 0.7177], ["O", "1a", 0.7692, 0.695, 0.8523], ["O", "1a", 0.7851, 0.5934, 0.9846], ["O", "1a", 0.8139, 0.5069, 0.1333], ["O", "1a", 0.8325, 0.3995, 0.2702], ["O", "1a", 0.8555, 0.3051, 0.4093], ["O", "1a", 0.869, 0.1975, 0.5442], ["O", "1a", 0.8972, 0.0771, 0.7213], ["O", "1a", 0.9118, 0.9694, 0.8561], ["O", "1a", 0.9329, 0.8749, 0.9952], ["O", "1a", 0.9397, 0.7677, 0.1322], ["O", "1a", 0.9814, 0.6812, 0.2809], ["O", "1a", 0.9927, 0.5796, 0.4129]], "relaxed_in": "r²SCAN", "starting_structure": "a calculated one from the Materials Project"}, "ground_state": {"method": "r²SCAN", "program": "our DFT code", "energy_above_hull_meV_per_atom": 0, "magnetic_order": "none"}, "notes_on_the_results": {"notes": ["The band edges are HSE06's, by our DFT code, 3.0 eV apart. Aligned by the mean electrostatic potential, HSE06's valence-band top lies 0.64 eV below r²SCAN's, and its conduction-band bottom 0.26 eV above r²SCAN's, whose gap is 2.15 eV with the supercell's settings. Unless it is said below, a deep level stays put while those edges move, so its depth changes by that edge's shift.", "The defect's levels aren't settled, since at a charge of +2 and −2 a run didn't finish or didn't settle.", "The study goes on without counting those runs of the defect, so none of the numbers below is settled. That leaves no calculated state at a charge of +2, though one there may be stable. It may lie far lower, so any formation energy below may be far too high, and any charge beyond those that were calculated is a guess. As the Fermi level rises through the gap, the defect's charge goes from +1 to 0, then −2. (+1/0) lies 1.58 eV above the valence-band top and 1.47 eV below the conduction-band bottom. (0/−2) lies 1.83 eV above the valence-band top and 1.22 eV below the conduction-band bottom. It takes more than one electron at once (negative U), and there the charge −1 lies 0.38 eV higher.", "At a charge of −2, it has 2 Nb at 1.93 to 2.08 Å and 1 O at 2.31 Å. At a charge of 0, it has 1 O at 1.49 Å. At a charge of +1, with one unpaired electron and 67% of the atoms' spin on one O, it has 1 O at 1.34 Å.", "Formation energy, not settled: 2.08 eV with the Fermi level in mid-gap (0.56 eV at the valence-band top and −0.31 eV at the conduction-band bottom), under the conditions of growth that favour the defect most, with a chemical potential, counted from the element at 0 K, of −1.10 eV for O, in equilibrium with O₂ gas at 1000 K and 1 bar. Under the conditions that favour it least, it costs 1.92 eV more. Where the energy is below zero, the defect would form until it had moved the Fermi level.", "At a charge of 0 the defect can capture a hole from the valence-band top, which frees 1.58 eV. Its luminescence isn't settled, since the run at a charge of +1 with the atoms held didn't finish.", "At a charge of −2 at least one starting structure didn't settle, or rearranged the whole cell, and is left out.", "Another form of this crystal is 4 meV per atom lower, so this one may be unstable to a distortion that this supercell can't hold."], "on_the_method": {"known_error": "This sort of defect wasn't checked systematically, but donors' levels deeper than 0.1 eV were 0.4 eV from measured ones on average, and anion vacancies' 0.6 eV; formation energies were 0.5 eV off for Schottky and Frenkel pairs, nearly all in halides, and a like calculation of neutral oxygen vacancies was 0.8 eV off."}}, "run_times": {"this_property": ["Our DFT code, r²SCAN single point, 2 runs (56 atoms): 33 s (16 k-points) and 87 s (56 k-points) on 16 vCPUs (Intel Xeon).", "Our DFT code, HSE06 single point with band energies (56 atoms, 10 k-points, bands at 3 k-points): 11 min on 32 vCPUs (Intel Xeon).", "Our DFT code, r²SCAN single point with band energies (56 atoms, 24 k-points, bands at 4 k-points): 13 s on 16 vCPUs (AMD EPYC).", "Our DFT code, r²SCAN DFPT Γ-point phonons, permittivity and Born charges with their ground state (56 atoms, 24 k-points, further k-points of its own for the field's response): 20 min on 16 vCPUs (AMD EPYC).", "pydefect, finite-size charge corrections, 15 runs: 2 to 5 s each on 4 vCPUs, summing to 52 s.", "Its runs, timed or not, include those on the perfect crystal, and any on an element, but not those behind its hull of competing phases."]}}